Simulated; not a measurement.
{"material": "amorphous Ga₀.₈Hf₀.₂O₁.₃₇N₀.₁₅ on Si", "family": "amorphous insulators on silicon, germanium and other cubic channels", "design": {"channel": "Si", "host": "Ga", "guest": "Hf", "share": 0.2, "nitrogen": 0.1}, "what": "one periodic stack of amorphous Ga₀.₈Hf₀.₂O₁.₃₇N₀.₁₅ and Si(001), with two interfaces", "formula": "Ga44Hf11N10O89Si88", "method": "A stack is periodic, with two abrupt interfaces on Si(001), and has no native oxide, interlayer, hydrogen or fixed charge. The insulator has just enough extra anions to take the electrons of the faces' cut bonds. The insulator was melted and quenched between the faces by the learned potential PET-MAD, with every mass set to 25 u, under restraints that keep the channel whole, its back bonds free of anions, the anions apart and the film unpolarised. Then r²SCAN relaxed it for up to about eight steps at one k-point, with the channel's inner planes held, and lined up the two sides by the potentials at their atoms. The insulator's edges are medians over 6 cells of the glass alone, which PET-MAD quenched and r²SCAN relaxed. They are from PBE0 with 1/ε∞ of exact exchange, in one snapshot of PET-MAD's zero-point and 300 K vibrations. The channel's edges are HSE06's at r²SCAN's lattice, with the valence edge raised as spin–orbit coupling raises r²SCAN's. The code is our DFT code, but for the channel's lattice and spin–orbit shift and the glass's ε∞, which are VASP's.", "check_against_measurements": {"summary": "This method failed its check, against internal photoemission from one group on 12 channels and photoemission from seven groups on silicon. Between channels, a change in the insulator's conduction edge over the channel's valence edge was 0.68 eV off (root mean square), where 0.5 was allowed and predicting no change gives 0.70. A change of insulator was 0.69 eV off for electrons, against 0.64, and 0.87 for holes, against 0.92. Without silica, both were about twice as far off as predicting no change. Against internal photoemission, the conduction edges of insulators other than silica lay 0.5 eV too low on silicon, on average, and 0.5 eV too high on germanium. Barriers for holes were 0.7 eV too high on average, and Al₂O₃'s and HfO₂'s on silicon 0.9 to 2.3 eV too high. Nine of the alloy channels weren't compared, SiGe among them. The channel's gap, which the barrier for electrons subtracts, is unchecked, as are the density, the permittivity and the bonds.", "properties": {}}, "caveats": ["The potential feels no long-range field, and it sets where the ions near the interface end up, and so the interface's dipole. Melting eight pairs again in r²SCAN moved their mean barriers by up to 0.7 eV, and the standard errors leave that out.", "A stack has a gap if r²SCAN gives it over 0.3 eV at its one k-point. The others are averaged in, and the mean is unsound if they are the majority.", "By our own rule, a cell is partly crystallised if its cations' strongest Bragg peak is over half a perfect crystal's. Glassy ones have 0.15 to 0.4 of it, and some lie between.", "The hybrid's gaps of these glasses can miss those of real films by about 2 eV either way. Silica's is 9.9 eV against a measured 8.9 (Afanas'ev and Stesmans, 2000)."], "this_stack": {"electron_barrier_ev": null, "hole_barrier_ev": null, "r2scan_gap_at_one_k_point_ev": 0.041}, "mean_of_all_stacks": {"electron_barrier_ev": null, "hole_barrier_ev": null, "percent_with_a_gap": 20.0}, "partly_crystallised": false, "strongest_bragg_peak_of_the_cations": 0.222, "mean_atom_of_the_channel_faces": {"bonds_to_insulator_anions": 2.0, "bonds_to_insulator_cations": 0.062, "bonds_along_the_face": 0.0, "share_with_under_four_bonds": 0.0}, "largest_force_left_ev_angstrom": 0.055, "quench_ps": 13.8, "structure_from_learned_potential": {"lattice_angstrom": [[10.88, 0.0, 0.0], [0.0, 10.88, 0.0], [0.0, 0.0, 32.982]], "sites_fractional": [["Si", 0.0183, 0.0273, 0.4112], ["Si", 0.2256, 0.231, 0.4132], ["Si", 0.9725, 0.4889, 0.4117], ["Si", 0.2814, 0.7859, 0.4162], ["Si", 0.4945, 0.9887, 0.4119], ["Si", 0.7646, 0.285, 0.4238], ["Si", 0.5115, 0.5222, 0.4169], ["Si", 0.7229, 0.7232, 0.4118], ["Si", 0.1201, 0.377, 0.3726], ["Si", 0.3756, 0.1283, 0.3726], ["Si", 0.1274, 0.8778, 0.373], ["Si", 0.3723, 0.6293, 0.3739], ["Si", 0.6214, 0.3773, 0.3761], ["Si", 0.8668, 0.1361, 0.3755], ["Si", 0.627, 0.8742, 0.3705], ["Si", 0.8667, 0.6232, 0.3692], ["Si", 0.9964, 0.2509, 0.3309], ["Si", 0.2518, 0.0012, 0.3304], ["Si", 0.0005, 0.751, 0.3314], ["Si", 0.249, 0.5016, 0.3318], ["Si", 0.5014, 0.2524, 0.3319], ["Si", 0.7527, 0.0035, 0.3315], ["Si", 0.4987, 0.749, 0.3302], ["Si", 0.7439, 0.4952, 0.3299], ["Si", 0.125, 0.125, 0.2886], ["Si", 0.375, 0.375, 0.2886], ["Si", 0.125, 0.625, 0.2886], ["Si", 0.375, 0.875, 0.2886], ["Si", 0.625, 0.125, 0.2886], ["Si", 0.875, 0.375, 0.2886], ["Si", 0.625, 0.625, 0.2886], ["Si", 0.875, 0.875, 0.2886], ["Si", 0.0, 0.0, 0.2474], ["Si", 0.25, 0.25, 0.2474], ["Si", 0.0, 0.5, 0.2474], ["Si", 0.25, 0.75, 0.2474], ["Si", 0.5, 0.0, 0.2474], ["Si", 0.75, 0.25, 0.2474], ["Si", 0.5, 0.5, 0.2474], ["Si", 0.75, 0.75, 0.2474], ["Si", 0.125, 0.375, 0.2062], ["Si", 0.375, 0.125, 0.2062], ["Si", 0.125, 0.875, 0.2062], ["Si", 0.375, 0.625, 0.2062], ["Si", 0.625, 0.375, 0.2062], ["Si", 0.875, 0.125, 0.2062], ["Si", 0.625, 0.875, 0.2062], ["Si", 0.875, 0.625, 0.2062], ["Si", 0.0, 0.25, 0.1649], ["Si", 0.25, 0.0, 0.1649], ["Si", 0.0, 0.75, 0.1649], ["Si", 0.25, 0.5, 0.1649], ["Si", 0.5, 0.25, 0.1649], ["Si", 0.75, 0.0, 0.1649], ["Si", 0.5, 0.75, 0.1649], ["Si", 0.75, 0.5, 0.1649], ["Si", 0.125, 0.125, 0.1237], ["Si", 0.375, 0.375, 0.1237], ["Si", 0.125, 0.625, 0.1237], ["Si", 0.375, 0.875, 0.1237], ["Si", 0.625, 0.125, 0.1237], ["Si", 0.875, 0.375, 0.1237], ["Si", 0.625, 0.625, 0.1237], ["Si", 0.875, 0.875, 0.1237], ["Si", 0.0073, 0.9931, 0.0821], ["Si", 0.2531, 0.245, 0.0811], ["Si", 0.0037, 0.495, 0.0816], ["Si", 0.2603, 0.7394, 0.0817], ["Si", 0.4996, 0.9987, 0.0816], ["Si", 0.7574, 0.2435, 0.085], ["Si", 0.503, 0.4986, 0.0813], ["Si", 0.7525, 0.7454, 0.0821], ["Si", 0.1256, 0.3631, 0.0392], ["Si", 0.3781, 0.1241, 0.0381], ["Si", 0.1348, 0.8649, 0.0422], ["Si", 0.3838, 0.615, 0.0353], ["Si", 0.6388, 0.3723, 0.0453], ["Si", 0.8761, 0.1152, 0.0432], ["Si", 0.6224, 0.8642, 0.0418], ["Si", 0.8812, 0.6249, 0.0406], ["Si", 0.9747, 0.2524, 0.9998], ["Si", 0.276, 0.9651, 0.0001], ["Si", 0.0278, 0.7259, 0.9993], ["Si", 0.2285, 0.5075, 0.9971], ["Si", 0.5365, 0.2362, 0.0027], ["Si", 0.7289, 0.0095, 0.0046], ["Si", 0.4932, 0.764, 0.9934], ["Si", 0.7804, 0.4744, 0.0022], ["Ga", 0.811, 0.8661, 0.7547], ["Ga", 0.0959, 0.9053, 0.5442], ["Ga", 0.0102, 0.7214, 0.8137], ["O", 0.925, 0.3681, 0.6379], ["Hf", 0.0922, 0.7141, 0.7175], ["Hf", 0.3602, 0.0521, 0.6689], ["N", 0.2245, 0.4026, 0.7561], ["O", 0.9608, 0.8367, 0.7289], ["O", 0.5608, 0.0321, 0.4534], ["O", 0.5791, 0.6271, 0.5869], ["O", 0.4832, 0.8547, 0.5216], ["Ga", 0.7144, 0.3041, 0.8354], ["Ga", 0.5672, 0.9955, 0.5062], ["O", 0.4096, 0.0176, 0.7339], ["Ga", 0.202, 0.2659, 0.7898], ["Ga", 0.665, 0.1441, 0.637], ["O", 0.1861, 0.8859, 0.7332], ["O", 0.1688, 0.3696, 0.6646], ["O", 0.6565, 0.9291, 0.7386], ["O", 0.8363, 0.7791, 0.5942], ["Ga", 0.1632, 0.4419, 0.5464], ["O", 0.4432, 0.7574, 0.7709], ["N", 0.5223, 0.0137, 0.9003], ["Ga", 0.4794, 0.4574, 0.8495], ["O", 0.589, 0.5207, 0.8888], ["Ga", 0.9781, 0.1787, 0.8162], ["O", 0.0227, 0.7698, 0.5114], ["O", 0.3303, 0.8843, 0.657], ["N", 0.3843, 0.8708, 0.9785], ["O", 0.5658, 0.3846, 0.5463], ["O", 0.2752, 0.656, 0.7146], ["O", 0.4634, 0.4736, 0.4605], ["O", 0.3005, 0.8693, 0.8161], ["Hf", 0.0531, 0.0151, 0.7242], ["O", 0.5768, 0.7713, 0.8545], ["Ga", 0.9299, 0.3505, 0.5822], ["Hf", 0.1611, 0.132, 0.9207], ["Ga", 0.5542, 0.0601, 0.7601], ["N", 0.7641, 0.4191, 0.729], ["Ga", 0.4374, 0.8797, 0.924], ["O", 0.8804, 0.3663, 0.9889], ["O", 0.9915, 0.0152, 0.6634], ["O", 0.1584, 0.5344, 0.5938], ["Ga", 0.9558, 0.8433, 0.6354], ["O", 0.8058, 0.2535, 0.5563], ["Ga", 0.1204, 0.654, 0.4803], ["Ga", 0.3308, 0.4099, 0.4852], ["Ga", 0.2072, 0.8799, 0.8636], ["O", 0.3352, 0.1975, 0.8124], ["Ga", 0.7254, 0.9031, 0.5793], ["N", 0.0443, 0.8125, 0.8645], ["O", 0.7602, 0.2046, 0.926], ["O", 0.1852, 0.0125, 0.9644], ["Hf", 0.6706, 0.3738, 0.9209], ["O", 0.3379, 0.7913, 0.8873], ["O", 0.7569, 0.9791, 0.8729], ["O", 0.1909, 0.1168, 0.6883], ["O", 0.7653, 0.9589, 0.9602], ["O", 0.7144, 0.2548, 0.469], ["Ga", 0.1948, 0.7057, 0.602], ["O", 0.0554, 0.3306, 0.8183], ["Ga", 0.8487, 0.553, 0.7532], ["Ga", 0.9085, 0.9284, 0.8574], ["O", 0.9888, 0.2599, 0.7117], ["Ga", 0.6019, 0.3962, 0.7527], ["O", 0.6257, 0.1163, 0.9931], ["Ga", 0.3859, 0.3572, 0.9348], ["Hf", 0.4085, 0.1712, 0.8659], ["O", 0.0619, 0.7271, 0.6589], ["O", 0.4089, 0.4076, 0.6119], ["O", 0.586, 0.8492, 0.6055], ["O", 0.7809, 0.7728, 0.4541], ["Ga", 0.331, 0.8928, 0.7623], ["N", 0.3528, 0.3721, 0.8762], ["O", 0.3028, 0.3365, 0.539], ["O", 0.9985, 0.5458, 0.722], ["Ga", 0.6526, 0.6776, 0.9006], ["O", 0.4926, 0.5253, 0.7429], ["Ga", 0.786, 0.4023, 0.6692], ["O", 0.3869, 0.5833, 0.824], ["O", 0.562, 0.0382, 0.6664], ["O", 0.1243, 0.6137, 0.9933], ["O", 0.7586, 0.2255, 0.6751], ["Hf", 0.0552, 0.2066, 0.6545], ["Ga", 0.0993, 0.4019, 0.7174], ["Ga", 0.9604, 0.4533, 0.8453], ["O", 0.606, 0.4137, 0.8088], ["N", 0.8339, 0.3687, 0.8731], ["O", 0.8756, 0.3856, 0.429], ["O", 0.3573, 0.1395, 0.6163], ["O", 0.7263, 0.5122, 0.9579], ["N", 0.5325, 0.321, 0.9593], ["Ga", 0.7037, 0.692, 0.6238], ["N", 0.2488, 0.7514, 0.4646], ["Ga", 0.9186, 0.2415, 0.9041], ["Ga", 0.6842, 0.0521, 0.9223], ["O", 0.874, 0.0457, 0.7434], ["Hf", 0.4332, 0.2486, 0.5747], ["Ga", 0.9749, 0.6944, 0.9046], ["O", 0.3287, 0.1916, 0.9259], ["Ga", 0.3171, 0.8354, 0.508], ["O", 0.3892, 0.8884, 0.4243], ["O", 0.2787, 0.2853, 0.4545], ["O", 0.7209, 0.934, 0.5242], ["Ga", 0.6683, 0.2718, 0.5215], ["Ga", 0.575, 0.4561, 0.5987], ["O", 0.9902, 0.7648, 0.954], ["Ga", 0.6022, 0.9416, 0.8535], ["O", 0.216, 0.5276, 0.5026], ["O", 0.0921, 0.8409, 0.5954], ["O", 0.2322, 0.9697, 0.5244], ["O", 0.5399, 0.0421, 0.8146], ["O", 0.5353, 0.7443, 0.6902], ["O", 0.7725, 0.0458, 0.606], ["O", 0.8869, 0.8522, 0.8056], ["O", 0.9474, 0.9871, 0.5399], ["O", 0.6159, 0.2166, 0.7473], ["O", 0.9977, 0.1838, 0.9556], ["Ga", 0.3722, 0.7347, 0.6761], ["Ga", 0.632, 0.8891, 0.6818], ["O", 0.1234, 0.126, 0.4252], ["O", 0.6991, 0.5132, 0.6377], ["Ga", 0.5719, 0.6821, 0.7423], ["O", 0.2385, 0.0417, 0.8748], ["O", 0.973, 0.0975, 0.8665], ["O", 0.0596, 0.5488, 0.8811], ["O", 0.5521, 0.7447, 0.9446], ["O", 0.8178, 0.2215, 0.7988], ["O", 0.3147, 0.7412, 0.5612], ["O", 0.5811, 0.2651, 0.87], ["O", 0.5493, 0.1427, 0.5352], ["O", 0.7401, 0.6923, 0.7523], ["O", 0.0913, 0.2963, 0.8984], ["O", 0.1439, 0.6719, 0.7814], ["O", 0.0179, 0.1915, 0.5954], ["O", 0.6177, 0.6253, 0.4265], ["O", 0.004, 0.4097, 0.5396], ["O", 0.0173, 0.5747, 0.448], ["Ga", 0.2677, 0.4712, 0.6324], ["Ga", 0.4162, 0.7491, 0.8349], ["Ga", 0.8893, 0.1113, 0.5695], ["O", 0.8131, 0.7008, 0.89], ["Hf", 0.877, 0.8706, 0.4915], ["Hf", 0.8065, 0.2129, 0.7348], ["O", 0.7675, 0.8007, 0.666], ["O", 0.5887, 0.2697, 0.613], ["O", 0.3185, 0.6359, 0.6363], ["O", 0.9542, 0.9737, 0.4521], ["Ga", 0.4806, 0.7596, 0.5708], ["N", 0.2597, 0.46, 0.95], ["Ga", 0.19, 0.4391, 0.8975], ["O", 0.9162, 0.5739, 0.8061], ["O", 0.0937, 0.1237, 0.7776], ["Hf", 0.3062, 0.5652, 0.7677]]}, "structure_after_r2scan": {"lattice_angstrom": [[10.88, 0.0, 0.0], [0.0, 10.88, 0.0], [0.0, 0.0, 32.982]], "sites_fractional": [["Si", 0.0191, 0.0316, 0.4101], ["Si", 0.2272, 0.2333, 0.4121], ["Si", 0.9714, 0.4915, 0.4105], ["Si", 0.2814, 0.789, 0.4134], ["Si", 0.4929, 0.9916, 0.41], ["Si", 0.7649, 0.2869, 0.4213], ["Si", 0.5133, 0.5266, 0.4154], ["Si", 0.7247, 0.7267, 0.4111], ["Si", 0.1213, 0.3804, 0.3726], ["Si", 0.375, 0.1309, 0.3714], ["Si", 0.1253, 0.8801, 0.3724], ["Si", 0.3734, 0.6322, 0.3728], ["Si", 0.6209, 0.3793, 0.3755], ["Si", 0.8663, 0.1379, 0.375], ["Si", 0.6277, 0.8765, 0.3702], ["Si", 0.8667, 0.6261, 0.3684], ["Si", 0.9977, 0.2527, 0.331], ["Si", 0.2518, 0.0018, 0.33], ["Si", 0.001, 0.7518, 0.3307], ["Si", 0.2503, 0.5025, 0.3313], ["Si", 0.5023, 0.2535, 0.3312], ["Si", 0.7536, 0.0044, 0.3311], ["Si", 0.5007, 0.7505, 0.3298], ["Si", 0.7445, 0.4963, 0.3297], ["Si", 0.125, 0.125, 0.2886], ["Si", 0.375, 0.375, 0.2886], ["Si", 0.125, 0.625, 0.2886], ["Si", 0.375, 0.875, 0.2886], ["Si", 0.625, 0.125, 0.2886], ["Si", 0.875, 0.375, 0.2886], ["Si", 0.625, 0.625, 0.2886], ["Si", 0.875, 0.875, 0.2886], ["Si", 0.0, 0.0, 0.2474], ["Si", 0.25, 0.25, 0.2474], ["Si", 0.0, 0.5, 0.2474], ["Si", 0.25, 0.75, 0.2474], ["Si", 0.5, 0.0, 0.2474], ["Si", 0.75, 0.25, 0.2474], ["Si", 0.5, 0.5, 0.2474], ["Si", 0.75, 0.75, 0.2474], ["Si", 0.125, 0.375, 0.2062], ["Si", 0.375, 0.125, 0.2062], ["Si", 0.125, 0.875, 0.2062], ["Si", 0.375, 0.625, 0.2062], ["Si", 0.625, 0.375, 0.2062], ["Si", 0.875, 0.125, 0.2062], ["Si", 0.625, 0.875, 0.2062], ["Si", 0.875, 0.625, 0.2062], ["Si", 0.0, 0.25, 0.1649], ["Si", 0.25, 0.0, 0.1649], ["Si", 0.0, 0.75, 0.1649], ["Si", 0.25, 0.5, 0.1649], ["Si", 0.5, 0.25, 0.1649], ["Si", 0.75, 0.0, 0.1649], ["Si", 0.5, 0.75, 0.1649], ["Si", 0.75, 0.5, 0.1649], ["Si", 0.125, 0.125, 0.1237], ["Si", 0.375, 0.375, 0.1237], ["Si", 0.125, 0.625, 0.1237], ["Si", 0.375, 0.875, 0.1237], ["Si", 0.625, 0.125, 0.1237], ["Si", 0.875, 0.375, 0.1237], ["Si", 0.625, 0.625, 0.1237], ["Si", 0.875, 0.875, 0.1237], ["Si", 0.0044, 0.9956, 0.0821], ["Si", 0.251, 0.2478, 0.0811], ["Si", 0.0012, 0.497, 0.0817], ["Si", 0.2574, 0.7423, 0.0813], ["Si", 0.4984, 0.0002, 0.0813], ["Si", 0.7554, 0.2453, 0.0846], ["Si", 0.5014, 0.4996, 0.0811], ["Si", 0.7506, 0.7477, 0.0821], ["Si", 0.1231, 0.3669, 0.0389], ["Si", 0.3755, 0.1271, 0.0377], ["Si", 0.1308, 0.8686, 0.0417], ["Si", 0.3808, 0.6177, 0.0349], ["Si", 0.6356, 0.3727, 0.0445], ["Si", 0.8734, 0.1172, 0.0422], ["Si", 0.6217, 0.8666, 0.041], ["Si", 0.8779, 0.6275, 0.0404], ["Si", 0.9704, 0.2582, 0.9999], ["Si", 0.2713, 0.971, 0.0003], ["Si", 0.0235, 0.7297, 0.9994], ["Si", 0.2231, 0.5135, 0.9975], ["Si", 0.534, 0.2363, 0.0019], ["Si", 0.7268, 0.0114, 0.0032], ["Si", 0.4885, 0.7692, 0.9936], ["Si", 0.7767, 0.4777, 0.0025], ["Ga", 0.8065, 0.8822, 0.7536], ["Ga", 0.1022, 0.9136, 0.5393], ["Ga", 0.0036, 0.735, 0.8141], ["O", 0.9197, 0.3788, 0.6366], ["Hf", 0.0839, 0.7292, 0.7173], ["Hf", 0.3557, 0.0683, 0.6687], ["N", 0.2207, 0.4185, 0.7545], ["O", 0.9546, 0.8541, 0.727], ["O", 0.5606, 0.0412, 0.4506], ["O", 0.5921, 0.6455, 0.5838], ["O", 0.4897, 0.8632, 0.5157], ["Ga", 0.7091, 0.3161, 0.8352], ["Ga", 0.5708, 0.0084, 0.5036], ["O", 0.4039, 0.0315, 0.7333], ["Ga", 0.1967, 0.2837, 0.7892], ["Ga", 0.6638, 0.1551, 0.6363], ["O", 0.1815, 0.9013, 0.7334], ["O", 0.1679, 0.3859, 0.6626], ["O", 0.6528, 0.9479, 0.7384], ["O", 0.8434, 0.8021, 0.5966], ["Ga", 0.1631, 0.4476, 0.5445], ["O", 0.4364, 0.7713, 0.772], ["N", 0.5158, 0.0234, 0.8999], ["Ga", 0.4733, 0.469, 0.8493], ["O", 0.5843, 0.5289, 0.8884], ["Ga", 0.9736, 0.1944, 0.816], ["O", 0.0236, 0.7775, 0.5095], ["O", 0.32, 0.9036, 0.6551], ["N", 0.3807, 0.8769, 0.979], ["O", 0.5687, 0.3977, 0.5443], ["O", 0.2661, 0.6693, 0.7139], ["O", 0.4634, 0.4785, 0.4589], ["O", 0.2892, 0.8773, 0.8163], ["Hf", 0.0515, 0.0315, 0.7231], ["O", 0.5689, 0.7803, 0.8551], ["Ga", 0.9242, 0.3656, 0.5808], ["Hf", 0.1557, 0.1407, 0.9207], ["Ga", 0.5474, 0.0756, 0.7605], ["N", 0.758, 0.4348, 0.7283], ["Ga", 0.4312, 0.8908, 0.9248], ["O", 0.8776, 0.372, 0.9874], ["O", 0.9974, 0.0275, 0.6596], ["O", 0.1683, 0.5449, 0.5908], ["Ga", 0.9796, 0.8659, 0.6309], ["O", 0.8083, 0.2651, 0.5525], ["Ga", 0.1178, 0.6579, 0.4779], ["Ga", 0.3311, 0.4136, 0.4833], ["Ga", 0.1989, 0.8914, 0.8643], ["O", 0.3291, 0.2127, 0.8116], ["Ga", 0.7296, 0.9205, 0.579], ["N", 0.0355, 0.8242, 0.8646], ["O", 0.7552, 0.214, 0.9243], ["O", 0.1856, 0.0195, 0.963], ["Hf", 0.6634, 0.3819, 0.9209], ["O", 0.3298, 0.8039, 0.8878], ["O", 0.7499, 0.989, 0.8718], ["O", 0.1868, 0.1348, 0.6882], ["O", 0.7634, 0.9638, 0.9581], ["O", 0.7137, 0.2567, 0.4669], ["Ga", 0.211, 0.7134, 0.5957], ["O", 0.0485, 0.3473, 0.8165], ["Ga", 0.8411, 0.5686, 0.7529], ["Ga", 0.9025, 0.9428, 0.8566], ["O", 0.983, 0.2782, 0.7095], ["Ga", 0.5961, 0.411, 0.7527], ["O", 0.6212, 0.1163, 0.9895], ["Ga", 0.3816, 0.3646, 0.935], ["Hf", 0.4022, 0.1822, 0.8654], ["O", 0.0641, 0.7469, 0.6588], ["O", 0.4143, 0.4244, 0.6095], ["O", 0.5824, 0.8744, 0.6001], ["O", 0.784, 0.7791, 0.4532], ["Ga", 0.3259, 0.9082, 0.7634], ["N", 0.3486, 0.3827, 0.8761], ["O", 0.3032, 0.3431, 0.5379], ["O", 0.9909, 0.5615, 0.7204], ["Ga", 0.647, 0.6854, 0.9016], ["O", 0.4867, 0.5401, 0.7429], ["Ga", 0.7828, 0.4154, 0.6689], ["O", 0.378, 0.5948, 0.8239], ["O", 0.5563, 0.0515, 0.665], ["O", 0.12, 0.6192, 0.9906], ["O", 0.7526, 0.2398, 0.6747], ["Hf", 0.0541, 0.226, 0.6527], ["Ga", 0.0946, 0.4187, 0.716], ["Ga", 0.9536, 0.4679, 0.8455], ["O", 0.6014, 0.4271, 0.8086], ["N", 0.8297, 0.3778, 0.872], ["O", 0.8764, 0.3864, 0.4275], ["O", 0.3533, 0.1596, 0.6167], ["O", 0.7208, 0.5171, 0.958], ["N", 0.5286, 0.3216, 0.9581], ["Ga", 0.7099, 0.7036, 0.6237], ["N", 0.2472, 0.7518, 0.4615], ["Ga", 0.9141, 0.253, 0.9042], ["Ga", 0.6767, 0.0622, 0.923], ["O", 0.8711, 0.0626, 0.7396], ["Hf", 0.4358, 0.2593, 0.5738], ["Ga", 0.9674, 0.7056, 0.9051], ["O", 0.3222, 0.2012, 0.9243], ["Ga", 0.3242, 0.8387, 0.5023], ["O", 0.3878, 0.8924, 0.4238], ["O", 0.2829, 0.2855, 0.4535], ["O", 0.7252, 0.9497, 0.5232], ["Ga", 0.6676, 0.2829, 0.5189], ["Ga", 0.5785, 0.4736, 0.5955], ["O", 0.9831, 0.7733, 0.9544], ["Ga", 0.595, 0.9507, 0.8537], ["O", 0.2126, 0.5287, 0.4993], ["O", 0.1069, 0.847, 0.5908], ["O", 0.2408, 0.9731, 0.52], ["O", 0.5276, 0.048, 0.8142], ["O", 0.5162, 0.766, 0.6928], ["O", 0.7759, 0.0644, 0.6046], ["O", 0.886, 0.8695, 0.8039], ["O", 0.9539, 0.9967, 0.5397], ["O", 0.6092, 0.231, 0.7464], ["O", 0.9942, 0.1923, 0.9549], ["Ga", 0.3574, 0.7543, 0.6757], ["Ga", 0.6194, 0.9019, 0.6828], ["O", 0.1249, 0.1288, 0.4243], ["O", 0.7014, 0.5244, 0.6352], ["Ga", 0.5641, 0.6975, 0.7426], ["O", 0.2293, 0.0542, 0.8731], ["O", 0.9664, 0.1093, 0.865], ["O", 0.0541, 0.5609, 0.8809], ["O", 0.5465, 0.7522, 0.9444], ["O", 0.8125, 0.2333, 0.7978], ["O", 0.3282, 0.7444, 0.5557], ["O", 0.5754, 0.2724, 0.8681], ["O", 0.5483, 0.1543, 0.533], ["O", 0.7334, 0.7085, 0.752], ["O", 0.0858, 0.3064, 0.897], ["O", 0.1361, 0.6852, 0.7808], ["O", 0.0195, 0.2101, 0.5932], ["O", 0.6204, 0.6282, 0.4258], ["O", 0.0001, 0.434, 0.54], ["O", 0.0096, 0.5796, 0.4474], ["Ga", 0.2729, 0.4853, 0.6312], ["Ga", 0.4079, 0.7604, 0.8361], ["Ga", 0.8933, 0.1249, 0.5673], ["O", 0.8069, 0.7027, 0.8891], ["Hf", 0.8769, 0.8785, 0.4906], ["Hf", 0.8014, 0.2286, 0.7343], ["O", 0.7447, 0.8044, 0.6671], ["O", 0.5902, 0.2787, 0.6105], ["O", 0.3218, 0.651, 0.6348], ["O", 0.9551, 0.9813, 0.4519], ["Ga", 0.4924, 0.7751, 0.5657], ["N", 0.2556, 0.4657, 0.9501], ["Ga", 0.1839, 0.4486, 0.8984], ["O", 0.9104, 0.5879, 0.8055], ["O", 0.0868, 0.1407, 0.7759], ["Hf", 0.2991, 0.582, 0.7675]]}, "definitions": "The barrier for holes is the channel's valence edge less the insulator's, and that for electrons is the insulator's conduction edge less the channel's. By our own rule, the glass's valence edge passes over one filled level for every 20 anions, which in oxides usually puts it 0.2 to 0.7 eV under the highest, and with nitrogen can put it further. Its conduction edge passes over up to as many empty levels that are spread over fewer than ten atoms.", "notes_on_the_results": {"why_null": "Most of this design's stacks have no gap, so charge can cross their interfaces and pin the line-up. The mean barriers are left null, as are those of each stack with no gap."}, "run_times": ["r²SCAN and HSE06 on the channel's crystal in our DFT code (8 atoms): 26 s on 16 vCPUs (Intel Xeon).", "melt, quench and vibrations of the glass with PET-MAD, 6 runs (116 atoms): 2,248 to 2,426 s each on 4 vCPUs (AMD EPYC).", "r²SCAN relaxation of the glass in our DFT code, 6 runs (116 atoms): 146 to 1,427 s each on 16 vCPUs (AMD EPYC, Intel Xeon).", "levels of the glass in our DFT code, once with HSE06 and twice with dielectric-dependent PBE0, 6 runs (116 atoms): 472 to 779 s each on 16 vCPUs (AMD EPYC, Intel Xeon).", "melt and quench of the insulator on the channel with PET-MAD, 10 runs (242 atoms): 514 to 1,281 s each on 16 vCPUs (AMD EPYC, Intel Xeon).", "r²SCAN relaxation of the stack in our DFT code, 10 runs (242 atoms): 130 to 338 s each on 16 vCPUs (AMD EPYC, Intel Xeon)."]}